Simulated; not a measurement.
{"formula": "Cu2MgSiSe2S2", "space_group": "Fmm2", "property": "point defect", "of": {"defect": "V on Mg's site"}, "method": {"name": "r²SCAN supercell at one k-point, searched from several starting structures in PBEsol, corrected for its size, and set against HSE06's band edges", "program": "VASP 6.6.1, with our DFT code for the band edges and the permittivity, and pydefect 0.10.1 for the correction", "known_error": "Twenty-nine levels of Ti to Cu, nearly all in tetrahedral semiconductors, were 0.2 eV from measured ones on average, but both in gaps of over 3.5 eV were 0.8 too high; formation energies were 0.5 eV off for Schottky and Frenkel pairs, nearly all in halides, and a like calculation of neutral oxygen vacancies was 0.8 eV off."}, "notes": ["Charges from +3 to −3 were calculated, in a supercell of 48 atoms whose images lie 10.2 Å apart. There, at one mean-value k-point, away from Γ, VASP relaxed 42 defect structures with PBEsol, and then, with r²SCAN, the best at each charge that the defect held. A relaxation stops, often at its first step in the second functional, once it is predicted to gain under 4 meV more in the first or 8 meV in the second, and that gain is counted. One that runs out of steps may have up to 50 meV left. The size correction (after Kumagai and Oba) uses a static permittivity of 8.5 to 8.9 by axis.", "The remaining notes are on the crystal's structure and ground state.", "r²SCAN puts Cu's and Ag's filled d levels too high, so such a compound's gap is typically 0.6 to 1.1 eV too narrow, and can close."], "caution": "Some of these results are doubtful; see the notes after them.", "values": {"host_band_gap_eV": 2.41, "stable_charges": [1, 0, -1], "further_charges_may_be_stable": true, "transition_levels": [{"charges": "+1/0", "above_valence_band_eV": 0.64, "below_conduction_band_eV": 1.77}, {"charges": "0/-1", "above_valence_band_eV": 2.39, "below_conduction_band_eV": 0.01}], "formation_energy_with_fermi_level_at_valence_band_top_eV": {"+2": 1.01, "+1": 0.46, "0": 1.1, "-1": 3.49, "-2": 6.5, "-3": 8.85}, "formation_energy_with_fermi_level_in_mid_gap_eV": 1.1, "growth_for_these_energies": {"favours_the_defect": "most", "chemical_potentials_from_elements_at_0_K_eV": {"V": -2.13, "Mg": -2.47}, "in_equilibrium_with": ["the phases into which the crystal would decompose, in its place", "elemental Cu", "solid Cu₃SiSe₄ from OQMD", "solid Mg₂SiS₄ from the Materials Project", "solid Cu₄Si from our own calculations", "solid Cu₅Si₂S₇ (structure by analogy)", "solid Cu₃VSe₄ from the Materials Project"]}, "unpaired_electrons": {"+1": 2, "0": 3, "-1": 4}, "capture_of_a_carrier": {"charge_before": 1, "captures": "electron", "zero_phonon_line_eV": 1.77, "relaxation_energy_eV": 0.28, "mean_phonon_energy_meV": 33, "huang_rhys_factor": 8.7, "classical_barrier_to_nonradiative_capture_eV": 1.94, "emission_peak_if_radiative_eV": 1.49, "emission_width_at_300_K_eV": 0.3}}, "structure": {"cell": {"a": 7.811, "b": 7.832, "c": 10.548}, "sites": [["Cu", "8b", 0.25, 0.25, 0], ["Mg", "4a", 0, 0, 0.2234], ["Si", "4a", 0, 0, 0.7328], ["Se", "8c", 0, 0.2318, 0.864], ["S", "8d", 0.2214, 0, 0.6101]], "relaxed_in": "r²SCAN", "starting_structure": "a calculated one from the Open Quantum Materials Database"}, "ground_state": {"method": "r²SCAN", "program": "our DFT code", "energy_above_hull_meV_per_atom": 25, "magnetic_order": "none"}, "notes_on_the_results": {"notes": ["Aligned by the mean electrostatic potential, HSE06's valence-band top lies 0.67 eV below r²SCAN's, and its conduction-band bottom 0.07 eV above r²SCAN's, whose gap is 1.67 eV with the supercell's settings. Unless it is said below, a deep level stays put while those edges move, so its depth changes by that edge's shift.", "At a charge of +1, with two unpaired electrons and 85% of the atoms' spin on one V, it has 2 S at 2.40 Å and 2 Se at 2.51 Å, where Mg had 2 S at 2.48 Å and 2 Se at 2.57 Å. At a charge of 0, with three unpaired electrons and 94% of the atoms' spin on one V, it has 2 S at 2.43 Å and 2 Se at 2.62 Å, where Mg had 2 S at 2.48 Å and 2 Se at 2.57 Å, and lies 0.3 Å off the site. At a charge of −1, with four unpaired electrons and 89% of the atoms' spin on one V, it has 2 S at 2.44 Å and 2 Se at 2.59 Å, where Mg had 2 S at 2.48 Å and 2 Se at 2.57 Å.", "These energies put the crystal 25 meV per atom above its competing phases of other formulas, which is within the functional's error, so it is taken as level with them, which narrows the chemical potentials' range or fixes them.", "At a charge of +1 the defect can capture an electron from the conduction-band bottom, which frees 1.77 eV. The atoms then move, by 2.9 amu^½ Å in mass-weighted distance, and give 0.28 eV to phonons, so the emission peaks at 1.49 eV. Of that relaxation, 0.06 eV is the correction for the cell's size, mostly for the ions' polarisation beyond it. The motion and its forces are only those within the cell. By the forces that set off that motion, the phonons' mean energy is 33 meV, and so the Huang–Rhys factor is 8.7. That makes the band 0.23 eV wide at half its height in the cold, and 0.30 eV at 300 K. The two states' parabolas cross 1.9 eV up, which is the classical barrier to capture without light. Any error in HSE06's gap passes into these energies. Stiff modes rule the phonons' mean energy, so the Huang–Rhys factor is a lower bound. This isn't the light of a transition within V's own d or f shells, which wasn't calculated. In our tests in GaN, this method's emission peaks were 0.15 to 0.9 eV too low.", "At a charge of −3 at least one starting structure didn't settle, or rearranged the whole cell, and is left out. Where V has a partly filled d or f shell, its levels are less sure, since r²SCAN misplaces such a shell. At a charge of +3 a state with two unpaired electrons lay lowest in PBEsol, but had some of its charge in a band. So the one that was kept, with no unpaired electrons, may be an excited state, and that charge more stable than it seems.", "With the Fermi level at the valence-band top, the formation energy is 1.50 eV at a charge of +3. By these runs that charge is never stable, and in a larger cell the defect may not keep it.", "At a charge of +2, −2 and −3, where it isn't stable, the last carriers may be the band's own, which only so small a cell holds near the defect. The level (+1/0) lies inside r²SCAN's own valence band, and would leave the gap if it moved with that edge to HSE06's. The level (0/−1) lies inside r²SCAN's own conduction band, and would leave the gap if it moved with that edge to HSE06's. The level (0/−1) lies so near the conduction-band bottom that the charge −1 may not be stable. Only the nearest neighbours are listed, so longer bonds may be left out. HSE06 often makes so wide a gap too narrow, by a few tenths of an eV or, in the widest, by over 2 eV, so levels may lie further from one edge or both than is given, and one just inside the true gap may be missed. The edges' error also passes into the formation energies of charged states, and of those with a shallow or localised carrier."]}, "run_times": {"this_property": ["Our DFT code, r²SCAN single point (8 atoms, 4×4×4 k-mesh): 8 s on 4 vCPUs (AMD EPYC).", "Our DFT code, HSE06 single point with band energies (8 atoms, 4×4×4 k-mesh, bands at 3 k-points): 46 s on 16 vCPUs (AMD EPYC).", "Our DFT code, r²SCAN single point with band energies (8 atoms, 128 k-points, bands at 4 k-points): 9 s on 4 vCPUs (AMD EPYC).", "Our DFT code, r²SCAN DFPT Γ-point phonons, permittivity and Born charges with their ground state (8 atoms, 96 k-points, further k-points of its own for the field's response): 42 s on 16 vCPUs (AMD EPYC).", "pydefect, finite-size charge corrections, 48 runs: 2 to 3 s each on 4 vCPUs (AMD EPYC), summing to 1.9 min.", "Its runs, timed or not, include those on the perfect crystal, and any on an element, but not those behind its hull of competing phases."]}}